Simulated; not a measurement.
{"formula": "BaAu4In", "space_group": "C2/m", "property": "orbital make-up of the electronic states", "method": {"name": "r²SCAN, with Löwdin's projections of the states", "program": "our DFT code", "known_error": "In our tests on 61 crystals, our DFT code and VASP agreed within 0.05 eV on a centre and 1 point on a share nine times in ten, but another choice of orbitals often changes a share by 10 to 60% of itself, and typically moves a centre by 0.1 eV, or by 0.3 for an early metal's d and 0.7 for a metal's p."}, "notes": ["Our DFT code projects the states on free atoms' orbitals, made orthogonal by Löwdin's method, and our own script averages over energy, so counts and shares are approximate.", "A shell's centre is the mean energy of the middle 80% of its filled states, over all its element's atoms, and its marks are the means around their 10% and 90% points. Its count includes its share of the bonds, so a formally empty shell has one too.", "Energies are from the Fermi level, and states are counted down to −12 eV, or −17 for Ba 5p, In 5s and In 5p. A shell may have gaps between its marks, so its centre is a mean and needn't be a level. Weight in a distant band can pull a mark far out, and the centre too.", "Densities of states are of both spins, and are converged to about 5%, except beside narrow peaks and in dips. Those at the Fermi level are averaged over about 0.1 eV, so beside a steep edge they take in its tail.", "The rest of the states lies in shells that aren't named, such as most elements' outer s, or in no orbital, as between the atoms. Most metals' empty p shells aren't projected on, so their neighbours' counts and shares take in part of that weight.", "The empty d shell of Ba is projected on for the shares, and not for the counts.", "The d shell of Ba is wide enough to take in part of the neighbours' states, so its weight at the Fermi level can be too high.", "These states are calculated without spin–orbit coupling, which would split Au 5d, Ba 5p and In 5p."], "values": {"filled_shells": {"Ba 5p": {"electrons_per_atom": 6.0, "centre_eV": -13.77, "lower_mark_eV": -13.8, "upper_mark_eV": -13.2}, "Au 5d": {"electrons_per_atom": 9.7, "centre_eV": -4.42, "lower_mark_eV": -5.8, "upper_mark_eV": -3.0}, "In 5s": {"electrons_per_atom": 1.5, "centre_eV": -5.49, "lower_mark_eV": -8.3, "upper_mark_eV": -1.0}, "In 5p": {"electrons_per_atom": 2.4, "centre_eV": -3.4, "lower_mark_eV": -6.7, "upper_mark_eV": -0.5}}, "states_at_the_fermi_level_per_eV_per_atom": 0.31, "mean_states_per_eV_per_atom_in_ranges_from_the_fermi_level": {"−1.5 to 0 eV": 0.31, "−0.3 to 0 eV": 0.36, "0 to 0.3 eV": 0.31, "0 to 1.5 eV": 0.39}, "shares_at_the_fermi_level_percent": {"In 5p": 21, "Ba 5d": 20, "Au 5d": 13, "In 5s": 6, "the rest": 39}, "states_at_the_fermi_level_per_eV_per_atom_of_its_element": {"Ba 5d": 0.38, "Au 5d": 0.064, "In 5s": 0.12, "In 5p": 0.4}}, "structure": {"cell": {"a": 10.501, "b": 7.629, "c": 7.51, "beta": 107.13}, "sites": [["Ba", "4i", 0.1881, 0, 0.7725], ["Au", "4g", 0, 0.318, 0], ["Au", "4i", 0.1181, 0, 0.1655], ["Au", "8j", 0.1107, 0.2725, 0.4137], ["In", "4i", 0.3893, 0, 0.2776]], "relaxed_in": "r²SCAN", "starting_structure": "a calculated one from the Alexandria database"}, "ground_state": {"method": "r²SCAN", "program": "our DFT code", "energy_above_hull_meV_per_atom": 40, "magnetic_order": "none"}, "notes_on_the_results": {"notes": ["Within 1.5 eV of the Fermi level the density of states, per eV and atom and averaged over about 0.1 eV, is highest (0.46) at +0.85 eV. Within 1.5 eV of the Fermi level it is lowest (0.25) at −0.50 eV."]}, "run_times": {"this_property": ["Our DFT code, r²SCAN single point with density of states, 2 runs (12 atoms, 180 k-points, 1,089-point k-mesh for the density of states): 66 to 75 s each on 16 vCPUs (AMD EPYC).", "Of these, the runs added for the analysis of the shells (methods run: r²SCAN) used 18 vCPU-minutes.", "Of these, the runs added for the analysis of the Fermi level (methods run: r²SCAN) used 20 vCPU-minutes.", "A calculation may also rest on runs that weren't added for it."]}}